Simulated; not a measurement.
{"formula": "Cd2GeI6", "space_group": "R-3m", "property": "refractive index and optical absorption", "method": {"name": "r²SCAN+rVV10 by independent particles, moved to HSE06's gap, without excitons, local fields, phonons or spin–orbit coupling", "program": "dft", "known_error": "In our tests on 54 crystals with direct gaps over 1.2 eV, it missed the refractive index measured below the gap by 3% on average, while Abbe numbers were about a quarter too high, and absorption near the edge was often only half the measured."}, "notes": ["Local fields would lower the index and the absorption most for light polarised perpendicular to its layers. In our tests on four layered semiconductors, that index less the one within the layers was 0.2 to 0.6 too high, so a large birefringence may be half the real one, and a small one many times too small or of the wrong sign.", "The onsets share the error of HSE06's gap. In our tests on 31 oxides and halides of Zn, Cd, Ga, In, Ge, Sn or Sb, HSE06's gap was nearly always narrower than the measured one, by 0.55 eV on average.", "Coordinates of k are in the reciprocal axes of the conventional cell.", "The remaining notes are on the crystal's structure and ground state.", "The gap of a halide in r²SCAN+rVV10 is typically 25 to 35% too narrow, by our tests."], "caution": "Some of these results are doubtful; see the notes after them.", "structure": {"cell": {"a": 4.238, "c": 62.205}, "sites": [["Cd", "6c", 0, 0, 0.4445], ["Ge", "3a", 0, 0, 0], ["I", "6c", 0, 0, 0.0834], ["I", "6c", 0, 0, 0.1945], ["I", "6c", 0, 0, 0.3053]], "relaxed_in": "r²SCAN+rVV10", "starting_structure": "a calculated one, made by putting other elements into a structure from the Materials Project or the Crystallography Open Database and relaxing it with the learned potential PET-OMat"}, "values": {"refractive_index_at_long_wavelengths": 2.43, "electronic_permittivity": 5.92, "refractive_index_at_589_nm": 2.62, "refractive_index_at_589_nm_by_polarisation": {"across c": 2.66, "along c": 2.55}, "birefringence_at_long_wavelengths": 0.073, "birefringence_at_589_nm": 0.11, "abbe_number": 9.2, "onset_of_direct_absorption_at_1_per_μm_eV": 3.02, "onset_above_band_gap_eV": 0.35, "onset_of_direct_absorption_at_10_per_μm_eV": 3.29, "direct_absorption_at_589_nm_per_μm": 0, "efficiency_of_an_ideal_solar_cell_0.5_μm_thick_by_direct_absorption_percent": 3.8}, "ground_state": {"method": "r²SCAN+rVV10", "program": "dft", "energy_above_hull_meV_per_atom": 0, "magnetic_order": "none"}, "notes_on_the_results": {"notes": ["Every transition is moved up by 0.42 eV, which makes the least direct gap 2.99 eV, as in HSE06. The band gap in HSE06 is 2.67 eV, and without phonons nothing is absorbed between the two.", "The transition across r²SCAN+rVV10's least direct gap, at the zone-boundary point k = (0, 0, 1.5), is allowed: its Kane energy 2|p|²/m is 1.09 eV, as a mean over polarisations (0.00 across c and 3.3 along c).", "The polarisations' onsets lie close together: their spread, from where one reaches 1 per μm to where all do, is 0.07 eV.", "Up to 10 eV, the mean ε₂, smoothed by 0.1 eV, has peaks of 12 at 4.8 eV, 6.6 at 6.4 eV, 5.8 at 7.3 eV and 5.7 at 7.9 eV.", "Sunlight (AM1.5G) offers 4.3 mA/cm² above the band gap of 2.67 eV, of which a film 500 nm thick on a mirror, with no reflection at its front, absorbs 1.8 by direct transitions. With only the radiative loss of a perfect absorber with that gap, a film's efficiency would be 3.8%. With so indirect a gap a real film also absorbs with a phonon's help, as silicon does, and could be far more efficient.", "Spin–orbit coupling, which is left out, narrows the least direct gap by 0.23 eV, and may move the onsets by as much."]}, "run_times": {"this_property": ["HSE06 single point with band energies (9 atoms, 49 k-points, bands at 5 k-points): 21 s on 16 vCPUs (AMD EPYC).", "r²SCAN+rVV10 single point with independent-particle optics (9 atoms, 64 k-points, 134 bands, k·p interpolation between the k-points): 63 s on 4 vCPUs (Intel Xeon).", "r²SCAN+rVV10 single point with independent-particle optics (9 atoms, 64 k-points, 1 k-point for the optics, 23 empty bands): 34 s on 4 vCPUs (Intel Xeon).", "Together these used 12 vCPU-minutes."]}}